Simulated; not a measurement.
{"formula": "VPt8", "space_group": "I4/mmm", "property": "electron–phonon coupling and superconductivity", "method": {"name": "An attempt at harmonic phonons and their coupling to the electrons by linear response in r²SCAN, without spin–orbit coupling, and then at the isotropic Eliashberg equations, with an assumed μ* of 0.13, the conventional value (arXiv:cond-mat/9604124), which we take at the phonons' root mean square energy", "program": "dft", "known_error": "In our tests on 39 superconductors it gave 0.3 to 5.5 times the measured transition temperature, and typically 1.3 times, on 20 its λ was typically 1.5 times the value inferred from experiment, and a few metals that hardly superconduct, or don't, got transitions of up to 12 K."}, "notes": ["The DFT code relaxed the crystal again in r²SCAN, where its volume is the same. Linear response gave its harmonic phonons and their coupling to the electrons, on a mesh that stands for a supercell 12 Å wide. The electrons' smearing of 0.4 eV, with which the phonons were calculated, can hide a weak charge-density wave. For the sums over the Fermi surface, the phonons and their coupling were interpolated onto a much denser mesh.", "Spin fluctuations are left out, and if they are strong here they would lower the transition, or remove it. Spin–orbit coupling is left out, which may matter with Pt."], "caution": "Some of these results are doubtful; see the notes after them.", "values": {"electron_phonon_coupling_lambda": null, "superconducting_temperature_K": null}, "structure": {"cell": {"a": 8.335, "c": 3.881}, "sites": [["V", "2a", 0, 0, 0], ["Pt", "8h", 0.3393, 0.3393, 0], ["Pt", "8i", 0.3283, 0, 0]], "relaxed_in": "r²SCAN", "starting_structure": "a calculated one from the Materials Project"}, "ground_state": {"method": "r²SCAN", "program": "dft", "energy_above_hull_meV_per_atom": 0, "magnetic_order": "ferromagnetic", "kind_of_order_is_decided_in_this_method": false}, "notes_on_the_results": {"notes": ["No value is given. The ground state has moments, which a run in PBEsol didn't keep, and this calculation is of the crystal without them.", "The run's numbers follow all the same. They may be far off.", "Coupling: λ = 0.39, with 1.02 states per eV per atom at r²SCAN's Fermi level. The phonons that couple have a logarithmic mean of 12.4 meV and a root mean square of 14.5 meV, so λ⟨ω²⟩ = 81 meV². That product goes inversely as the mass of the atoms that move, so it weighs light atoms most, and compares the strength of scattering only between crystals of like masses. The highest phonon is 26.9 meV.", "Phonons under 12.8 meV give half of λ. By wavevector, the 46% of the zone that couples most strongly gives half. The three lowest of the 27 branches give 23%. By the atoms that move, V gives 0.03 and Pt gives 0.36.", "Transition: the isotropic Eliashberg equations give 0.19 K with an assumed repulsion of μ* = 0.13 at the phonons' root mean square energy, 0.47 K with 0.10 and none down to 0.1 K with 0.16. McMillan's formula gives 0.22 K, and Allen and Dynes's 0.22 K.", "The anisotropic equations, which let the gap vary over the Fermi surface as it can in a clean crystal, and follow the density of states away from the Fermi level, give 0.23 K. At a quarter of that temperature, the middle 90% of the states at the Fermi level have gaps of 0.023 to 0.041 meV, a spread of 56% of their mean. With a transition under 1 K, that spread is unsure, and isn't among the values.", "The coupling makes the electrons 1 + λ = 1.39 times as heavy, and with that their heat capacity over the temperature is γ = 30.13 mJ/(mol K²) per formula unit. The bands alone give a plasma energy of E = 5.4 eV and a Fermi speed of v = 0.40 × 10⁶ m/s, in the mean over directions. Without defects, the London penetration depth is then ħc√(1 + λ)/E = 43 nm. Mitrović's fit gives a superconducting gap of Δ = 0.0284 meV for the isotropic transition, and so a coherence length of ħv/(πΔ(1 + λ)) = 2140 nm.", "With an eighth of the points on the mesh for the Fermi surface, λ comes out within 1%, and the transition within 0.1 K. The full mesh's density of states is within 3% of the converged one. The phonons' own mesh wasn't refined. The phonons were calculated directly at none of the wavevectors that would double the primitive cell, so an instability there could be missed.", "The remaining notes are on the crystal's structure and ground state.", "The magnetic order is undecided, since the lowest states are too close to rank with confidence. DFT often gives a metal weak moments that the real one lacks, so this one's may not be real."]}, "run_times": {"this_property": ["r²SCAN single point, 2 runs (9 atoms): 7 s (81 k-points) and 17 s (648 k-points) on 4 vCPUs (AMD EPYC).", "r²SCAN relaxation (9 atoms, 320 k-points, 5 steps): 19 s on 4 vCPUs (AMD EPYC).", "r²SCAN DFPT electron–phonon coupling with its ground state, Boltzmann resistivity and Eliashberg equations (9 atoms, 9×9×9 k-mesh, 3×3×3 q-mesh, 22×22×22 fine k- and q-mesh): 60 min on 60 vCPUs (AMD EPYC).", "Together these used 60 vCPU-hours."]}}